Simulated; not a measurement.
{"title": "H₂O forming from OH and a neighbouring OH, on bare RuO₂(110) (after 2 HBr)", "sort": "an anion's removal by a neighbour's proton", "process": "chemical etching, by neutral molecules or atoms in a vacuum, with no ions, light or solvent", "equation": "*OH + *OH → *O + H₂O(g)", "notation": "A star marks an atom that is bound to the rest of the solid, a dot a dangling bond, and (g) one molecule or atom in the gas.", "surface": "bare RuO₂(110). The surface had already been through *Ru + *O + HBr(g) → *Ru–Br + *O–H. Then came *Ru + *O + HBr(g) → *Ru–Br + *O–H. Each earlier step gave the lowest such product that a search found, whatever its barrier. Their halogens were then tried in other places nearby, which gave no form over 0.1 eV lower.", "series": [{"series": "An anion takes a neighbour's proton and leaves (the earlier steps: 2 × HBr)", "what_changes": "the surface and its site", "here": "bare RuO₂(110); OH"}], "method": {"slab": "The slab was cut from the bulk crystal, with 3 trilayers. The lowest is held at the bulk's places. For this record DFT relaxed all but the 36 held atoms of the slab's 112 (Ru₃₆H₂O₇₂Br₂), in a periodic cell of 11.25 by 11.25 Å at 112° (1.18 nm²) that is 22.5 Å high.", "dft": "Plane-wave PAW DFT, with a cutoff of 540 eV (around which the plane waves fade out), a 3×3 mesh of k-points centred on Γ, Gaussian smearing of 0.2 eV and a dipole correction. Each gas is one molecule in a box, at the same cutoff. Structures were converged on r²SCAN+rVV10's own forces, to 0.03 eV/Å unless a doubt says otherwise, by our optimiser, in which a learned potential only chooses the next point. Each energy is then a single point with a search for lower electronic states, magnetic ones included. That search keeps the metal's magnetic order.", "search": "Paths were searched with the potential PET-MAD (PET-MAD-S 1.6, learned from r²SCAN without spin), with D3(BJ) added. From 2 choices of reacting atoms it relaxed 96 poses with the bonds half made, tried to climb from 2 of them to saddles, and drove the bonds from 10 other starts, and found 12 paths, repeats included. 2 of the lowest paths were then tried in DFT. The record gives the lowest, preferring those without side reactions. Each saddle has a negative curvature in DFT, and was followed down on both sides. A lower path, or another reaction altogether, may exist. Beside those counts, a second search from 22 new starts, with another learned potential, offered DFT one further path. The lowest product was also sought by a second search, from new starts.", "zero_point_terms": "They are harmonic, from the vibrations of 15 atoms at and around the reacting bonds, with all the others held."}, "known_errors": ["This sort of step hasn't been checked against measurements. Where 17 saddles from the same search were set against experiments, mostly for small molecules on silicon and metals, r²SCAN+rVV10's energy from the gas was off by 0.38 eV on average (70% of their mean size), and too low in 16. In a related check of 14 measured bonds of H, O, Cl and I atoms to metals, r²SCAN+rVV10 overbound by a mean 12% (28% in the four with a halogen), where RPBE erred by 5%.", "In a random 44 steps with a whole barrier, a harder search from another seed moved that by a mean 0.04 eV (3%), and lowered no highest saddle by over 0.05 eV, but in two it found only a barrier 0.3 or 0.5 eV (5 or 48%) higher. Of eight with a partial or stray path, it lowered one by 1.05 eV (75% of those barriers' mean). Of 11 with no barrier, it gave a saddle in one. ", "Energies are electronic ones, extrapolated to no smearing, with no zero-point, thermal or entropy terms and no spin–orbit coupling. They hold for this slab and coverage, and the slab's size wasn't varied for this case.", "A surface that earlier steps prepared may not be in its lowest form. "], "reacting_bonds": {"mechanism_searched": "A proton moves from OH to OH, which leaves as H₂O.", "site_and_mechanism": "directly", "bonds_to_form": ["O103–H112"], "bonds_to_break": ["O104–H112"], "bonds_free_to_break_or_stay": ["O103–Ru85", "O103–Ru87"]}, "outcome": "One saddle was found on the path. The step's largest rise is from the surface before the step to the products apart.", "values": [{"quantity": "barrier", "definition": "The energy of the saddle less that of the surface before the step.", "eV": {"r²SCAN+rVV10": 2.3, "rev-vdW-DF2": 2.04, "RPBE": 1.88}, "agreement": "The slab's 2 methods with dispersion span 0.26 eV, or 11% of r²SCAN+rVV10's value.", "zero_point_term_to_add_eV": {"r²SCAN+rVV10": -0.16}}, {"quantity": "reverse barrier", "definition": "The energy of the saddle less that of the path's end.", "eV": {"r²SCAN+rVV10": 1.25, "rev-vdW-DF2": 1.13, "RPBE": 1.06}, "agreement": "The slab's 2 methods with dispersion span 0.12 eV, or 10% of r²SCAN+rVV10's value.", "zero_point_term_to_add_eV": {"r²SCAN+rVV10": -0.13}}, {"quantity": "largest rise", "definition": "Each method's own largest rise from one state to a later one, between the reactants and the products, among the states that it calculated. In r²SCAN+rVV10 it's from the surface before the step to the products apart. In r²SCAN+rVV10 its surface after the step lies 1.12 eV above the lowest product found, so a better way to the gas may need up to that much less.", "eV": {"r²SCAN+rVV10": 3.14, "rev-vdW-DF2": 2.73, "RPBE": 1.92}, "agreement": "The slab's 2 methods with dispersion span 0.41 eV, or 13% of r²SCAN+rVV10's value.", "zero_point_term_to_add_eV": {"r²SCAN+rVV10": -0.15}}, {"quantity": "reaction energy", "definition": "The energy of the products apart less that of the surface before the step. It's negative where the step releases energy. The surface after was relaxed from this path's end, and may not be in its lowest form.", "eV": {"r²SCAN+rVV10": 3.14, "rev-vdW-DF2": 2.73, "RPBE": 1.92}, "zero_point_term_to_add_eV": {"r²SCAN+rVV10": -0.15}}, {"quantity": "reaction energy to the lowest product found", "definition": "The same equation's energy, to the lowest product of a separate search over sites and conformers, which a learned potential proposed and DFT relaxed. No path to that product was calculated. This case's series take this value. Its route or site: directly. In it Ru85 is bonded to O97, O103, O91, O73, O74 and Br111; Ru86 is bonded to O106, O98, O92, O76, O74 and Br111; O103 is bonded to Ru87 and Ru85. The lowest product also has Ru85–Br111 and Ru86–Br111 formed, and Ru80–Br111 parted, which its energy includes.", "eV": {"r²SCAN+rVV10": 2.02, "rev-vdW-DF2": 1.68, "RPBE": 1.05}}, {"quantity": "reaction energy before anything leaves", "definition": "The energy of the path's end less that of the surface before the step.", "eV": {"r²SCAN+rVV10": 1.05, "rev-vdW-DF2": 0.91, "RPBE": 0.82}, "zero_point_term_to_add_eV": {"r²SCAN+rVV10": -0.03}}, {"quantity": "desorption energy of what leaves", "definition": "The energy of the products apart less that of the path's end. It includes the surface's relaxation afterwards, and no barrier to it was searched for. In r²SCAN+rVV10 its surface after the step lies 1.12 eV above the lowest product found, so a better way to the gas may need up to that much less.", "eV": {"r²SCAN+rVV10": 2.1, "rev-vdW-DF2": 1.82, "RPBE": 1.1}, "zero_point_term_to_add_eV": {"r²SCAN+rVV10": -0.12}}], "rate_constants": {"about": "log₁₀ of rates in s⁻¹ over one saddle at one site, by harmonic transition-state theory. Each takes its method's energies, and r²SCAN+rVV10's quantum vibrations of the atoms that the zero-point terms cover, with those under 50 cm⁻¹ raised to that. The spread is that of the methods with dispersion. It isn't the whole error, since tunnelling, other paths, anharmonic motion and the other atoms' entropy are left out. None is given where a barrier is too low for the theory, or from a molecule that the method binds by under 3kT. They haven't been checked against measurements, and aren't rates of growth or etching.", "tables": [{"of": "From the surface before the step over the saddle. The products lie above this saddle, so the whole step can be far slower.", "rates": [{"celsius": 25, "log10_per_second": {"r²SCAN+rVV10": -23.0, "rev-vdW-DF2": -18.6, "RPBE": -15.9}, "spread_in_decades": 4.4}, {"celsius": 250, "log10_per_second": {"r²SCAN+rVV10": -7.1, "rev-vdW-DF2": -4.6, "RPBE": -3.1}, "spread_in_decades": 2.5}, {"celsius": 600, "log10_per_second": {"r²SCAN+rVV10": 1.3, "rev-vdW-DF2": 2.8, "RPBE": 3.7}, "spread_in_decades": 1.5}]}, {"of": "Backwards from the path's end over the saddle.", "rates": [{"celsius": 25, "log10_per_second": {"r²SCAN+rVV10": -5.9, "rev-vdW-DF2": -3.8, "RPBE": -2.5}, "spread_in_decades": 2.1}, {"celsius": 250, "log10_per_second": {"r²SCAN+rVV10": 2.5, "rev-vdW-DF2": 3.7, "RPBE": 4.4}, "spread_in_decades": 1.2}, {"celsius": 600, "log10_per_second": {"r²SCAN+rVV10": 7.0, "rev-vdW-DF2": 7.7, "RPBE": 8.2}, "spread_in_decades": 0.7}]}]}, "notes": ["In rev-vdW-DF2 the atoms' moments differ much from r²SCAN+rVV10's in the surface before the step, the saddle, the path's end and the surface after the step.", "In RPBE the atoms' moments differ much from r²SCAN+rVV10's in the surface before the step, the saddle, the path's end and the surface after the step."], "states": {"about": "All of these are r²SCAN+rVV10's, unless a key names another method. An atom's number is its place in the cell, and a bonded neighbour is any atom within about 1.3 times the sum of the covalent radii, which at a saddle can be a mere contact. Energies count from the surface before the step, with any arriving gas far away. An imaginary wavenumber is from DFT's curvature along a direction that the optimiser's model gave, so its size is a lower limit. Stiff vibrations are the harmonic ones above 1300 cm⁻¹, of the atoms around the reacting bonds alone. Atoms' moments are Hirshfeld's. Where a molecule has no bound empty level, its LUMO is a state of its box. A d band's centre is taken from 10 eV below the Fermi level to 5 eV above. The dipole is the whole cell's, and is positive where its positive end is on top.", "in_order": [{"state": "the surface before the step", "is": "a minimum", "energy_eV": 0.0, "lengths_Å": {"O103–H112": 3.3, "O104–H112": 0.98, "O103–Ru85": 2.04, "O103–Ru87": 2.03}, "stiff_vibrations_per_cm": [3500, 3503], "bonded_neighbours_Å": {"Ru85": "O97 1.92, O91 1.92, O74 1.98, O73 1.99, O103 2.04, O104 2.04", "Ru87": "O99 1.92, O105 1.94, O93 1.94, O75 1.98, O73 2.03, O103 2.03", "O103": "H110 0.98, Ru87 2.03, Ru85 2.04", "O104": "H112 0.98, Ru86 2.03, Ru85 2.04", "H112": "O104 0.98"}, "bader_charges_e": {"Ru85": 1.89, "Ru87": 1.91, "O103": -1.09, "O104": -1.09, "H112": 0.6}, "moments_muB": {"cell": 8.39, "Ru85": 1.09, "Ru87": 1.13, "O103": 0.06, "O104": 0.07, "H112": 0.0}, "work_function_eV": 6.19, "d_band_centres_from_the_fermi_level_eV": {"Ru85": -1.24, "Ru87": -1.23}, "cell's_moment_by_method_muB": {"r²SCAN+rVV10": 8.4, "rev-vdW-DF2": 5.4, "RPBE": 6.5}, "dipole_e_Å": -0.26}, {"state": "the path's start", "is": "a minimum", "energy_eV": 0.0, "lengths_Å": {"O103–H112": 3.3, "O104–H112": 0.98, "O103–Ru85": 2.04, "O103–Ru87": 2.03}}, {"state": "the saddle", "is": "a saddle", "energy_eV": 2.3, "lengths_Å": {"O103–H112": 1.31, "O104–H112": 1.2, "O103–Ru85": 2.06, "O103–Ru87": 3.08}, "angles_deg": {"O104–H112–O103": 137, "Ru85–O103–H112": 72, "Ru87–O103–H112": 148}, "imaginary_wavenumber_per_cm": 1424, "stiff_vibrations_per_cm": [1708, 3454], "bonded_neighbours_Å": {"Ru85": "O91 1.92, O97 1.93, O104 1.94, O74 1.97, O73 2.04, O103 2.06", "Ru87": "O99 1.92, O93 1.93, O75 1.94, O105 1.96, O73 2.00", "O103": "H110 0.98, Ru85 2.06", "O104": "H112 1.20, Ru85 1.94, Ru86 2.05", "H112": "O104 1.20"}, "bader_charges_e": {"Ru85": 1.87, "Ru87": 1.78, "O103": -1.13, "O104": -1.01, "H112": 0.62}, "moments_muB": {"cell": 8.52, "Ru85": 1.13, "Ru87": 1.07, "O103": 0.01, "O104": 0.17, "H112": 0.0}, "work_function_eV": 6.28, "dipole_e_Å": -0.32}, {"state": "the path's end", "is": "a minimum", "energy_eV": 1.05, "lengths_Å": {"O103–H112": 0.97, "O104–H112": 3.34, "O103–Ru85": 2.22, "O103–Ru87": 2.23}, "stiff_vibrations_per_cm": [1578, 2515, 3720], "bonded_neighbours_Å": {"Ru85": "O97 1.92, O91 1.93, O74 1.94, O104 1.95, O73 2.03, O103 2.22", "Ru87": "O99 1.92, O75 1.94, O93 1.94, O105 1.95, O73 2.03, O103 2.23", "O103": "H112 0.97, H110 1.03, Ru85 2.22, Ru87 2.23", "O104": "Ru86 1.86, Ru85 1.95", "H112": "O103 0.97"}, "bader_charges_e": {"Ru85": 1.82, "Ru87": 1.82, "O103": -1.18, "O104": -0.8, "H112": 0.63}, "moments_muB": {"cell": 9.23, "Ru85": 0.96, "Ru87": 1.0, "O103": 0.0, "O104": 0.39, "H112": 0.0}, "work_function_eV": 5.91, "dipole_e_Å": -0.08}, {"state": "the surface after the step", "is": "a minimum", "bonded_neighbours_Å": {"Ru85": "O97 1.91, O91 1.92, O104 1.95, O74 1.96, O73 2.02", "Ru87": "O99 1.90, O93 1.94, O105 1.94, O75 1.96, O73 2.02", "O104": "Ru86 1.86, Ru85 1.95"}, "bader_charges_e": {"Ru85": 1.72, "Ru87": 1.71, "O104": -0.79}, "moments_muB": {"cell": 9.67, "Ru85": 1.12, "Ru87": 1.16, "O104": 0.41}, "work_function_eV": 6.31, "cell's_moment_by_method_muB": {"r²SCAN+rVV10": 9.7, "rev-vdW-DF2": 6.0, "RPBE": 7.0}, "dipole_e_Å": -0.34}, {"state": "the leaving gas", "is": "a molecule of H₂O", "lengths_Å": {"O103–H112": 0.96}, "stiff_vibrations_per_cm": [1642, 3810, 3911], "bonded_neighbours_Å": {"O103": "H112 0.96, H110 0.96", "H112": "O103 0.96"}, "bader_charges_e": {"O103": -1.13, "H112": 0.57}, "homo_lumo_gap_eV": {"r²SCAN+rVV10": 7.22}}]}, "structures": {"about": "Positions in Å of the reacting groups and the atoms that hold them, with the vacuum along +z. The minima and saddles are r²SCAN+rVV10's. The slab is periodic in its plane, so two bonded atoms may be printed a cell apart.", "the path's start": "O73 -1.61 8.70 12.34; O74 0.99 6.98 12.34; O75 -4.20 10.48 12.34; Ru85 -0.31 7.84 13.57; Ru86 2.31 6.06 13.59; Ru87 -2.93 9.62 13.59; O91 -1.40 6.26 13.56; O93 -3.97 7.98 13.60; O97 0.78 9.42 13.56; O99 -1.82 11.19 13.54; O103 -1.62 8.72 14.87; O104 1.00 6.96 14.87; O105 -4.22 10.48 14.75; H110 -1.22 9.31 15.53; H112 0.60 6.38 15.54", "the saddle": "O73 -1.61 8.71 12.36; O74 0.98 6.97 12.30; O75 -4.18 10.45 12.34; Ru85 -0.26 7.79 13.58; Ru86 2.27 6.08 13.64; Ru87 -2.93 9.61 13.56; O91 -1.41 6.26 13.55; O93 -3.95 7.97 13.63; O97 0.79 9.42 13.56; O99 -1.83 11.18 13.55; O103 -0.96 8.23 15.47; O104 0.93 6.99 14.88; O105 -4.23 10.48 14.75; H110 -0.72 9.13 15.78; H112 0.12 7.50 15.61", "the path's end": "O73 -1.61 8.70 12.36; O74 1.00 6.94 12.33; O75 -4.20 10.45 12.34; Ru85 -0.24 7.79 13.56; Ru86 2.30 6.05 13.67; Ru87 -2.95 9.63 13.57; O91 -1.42 6.26 13.58; O93 -3.96 7.97 13.66; O97 0.79 9.41 13.54; O99 -1.83 11.18 13.54; O103 -1.53 8.78 15.07; O104 1.05 6.93 14.73; O105 -4.24 10.49 14.75; H110 -1.02 9.53 15.54; H112 -1.87 8.18 15.75"}, "notes_on_the_results": {"doubts": ["This slab's lowest state is magnetic in r²SCAN+rVV10, and more weakly so in RPBE, which wasn't checked against a measurement."]}, "run_times": ["search for the lowest product with the learned potential PET-MAD and D3(BJ), 3 runs (110 to 112 atoms): 277 to 314 s each on 16 vCPUs (AMD EPYC).", "r²SCAN+rVV10 relaxation, with the learned potential PET-MAD choosing the steps, 11 runs (108 to 112 atoms): 523 to 1,749 s each on 32 vCPUs (AMD EPYC, Intel Xeon).", "r²SCAN+rVV10 single point, with a search for lower electronic states, 14 runs (108 to 112 atoms): 234 to 1,013 s each on 32 vCPUs (AMD EPYC, Intel Xeon).", "r²SCAN+rVV10 relaxation of a molecule in the DFT code, with the learned potential PET-MAD choosing the steps, 2 runs (2 to 3 atoms): 13 to 43 s each on 8 vCPUs (AMD EPYC, Intel Xeon).", "r²SCAN+rVV10 single point of a molecule in the DFT code, with a search for lower electronic states, 2 runs (2 to 3 atoms): 16 to 20 s each on 8 vCPUs (AMD EPYC, AMD EPYC 9755).", "relaxations with the learned potential PET-MAD and D3(BJ), 3 runs (109 to 112 atoms): 218 to 523 s each on 8 vCPUs (AMD EPYC, Intel Xeon).", "search for the step's paths with the learned potential PET-MAD and D3(BJ) (112 atoms): 675 s on 16 vCPUs (AMD EPYC).", "starts for a second search with the learned potential PET-MAD and D3(BJ) (112 atoms): 355 s on 8 vCPUs (AMD EPYC).", "searches for saddles and their ends with a learned potential, and not DFT (112 atoms): 16 s on one shared H100.", "single points on a second search's paths with the learned potential PET-MAD and D3(BJ) (112 atoms): 87 s on 4 vCPUs (AMD EPYC).", "r²SCAN+rVV10 search for saddles and their ends in the DFT code, with the learned potential PET-MAD choosing the steps (112 atoms): 7,873 s on 32 vCPUs (Intel Xeon).", "first guesses at the step's saddles with the learned potential PET-MAD and D3(BJ) (112 atoms): 443 s on 16 vCPUs (AMD EPYC).", "relaxations with a learned potential, and not DFT (109 atoms): 9 s on one shared H100.", "checks of the proposed structures with the learned potential PET-MAD and D3(BJ) (112 atoms): 34 s on 8 vCPUs (Intel Xeon).", "rev-vdW-DF2 single point, with a search for lower electronic states, 2 runs (109 to 112 atoms): 267 to 321 s each on 32 vCPUs (AMD EPYC).", "RPBE single point, with a search for lower electronic states, 2 runs (109 to 112 atoms): 186 to 242 s each on 32 vCPUs (AMD EPYC).", "rev-vdW-DF2 single point of a molecule in the DFT code, with a search for lower electronic states (3 atoms): 17 s on 8 vCPUs (Intel Xeon).", "RPBE single point of a molecule in the DFT code, with a search for lower electronic states (3 atoms): 9 s on 8 vCPUs (Intel Xeon).", "rev-vdW-DF2 single points on 3 structures in the DFT code, with a search for lower electronic states (112 atoms): 1,684 s on 32 vCPUs (Intel Xeon).", "RPBE single points on 3 structures in the DFT code, with a search for lower electronic states (112 atoms): 674 s on 32 vCPUs (AMD EPYC).", "r²SCAN+rVV10 force constants by finite differences in the DFT code, 4 runs (109 to 112 atoms): 4,115 to 10,436 s each on 32 vCPUs (AMD EPYC, Intel Xeon).", "r²SCAN+rVV10 force constants by finite differences in the DFT code (3 atoms): 51 s on 8 vCPUs (Intel Xeon)."]}